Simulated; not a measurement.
{"formula": "Zr6PtSb2", "space_group": "P-62m", "property": "surface energy and work function", "of": {"face": "(0 0 0 1)", "terminations": ["Zr3Sb2, with Zr3Pt at 1.86 Å beneath it as cut", "Zr3Pt, with Zr3Sb2 at 1.86 Å beneath it as cut"]}, "method": {"name": "r²SCAN on a slab", "program": "dft", "known_error": "In our r²SCAN tests, work functions were 0.2 eV too low on average and up to 0.7 (37 faces of 16 crystals), and five elements' mean surface energies within 21% of measurement; compounds' are untested."}, "notes": ["The surface stress is rough: in our test on one face of a metal, it went from 0.8 to 1.9 N/m with the mesh and the thickness.", "The cut breaks 28.1 Zr–Zr (3.28 to 3.72 Å), 11.3 Zr–Sb (3.02 Å) and 5.6 Zr–Pt (2.70 Å) bonds per nm², for the two new faces together.", "The slab's two sides differ, so its energy and stress are their means, and any pair of numbers is in the order of the terminations.", "The slab is bare and stoichiometric. A learned potential (PET-OMat) chose its cut and starting positions, from which r²SCAN relaxed it, with its middle held. A reconstruction may have been missed, and no other thickness was tried.", "The values leave out spin–orbit coupling."], "values": {"mean_surface_energy_J_per_m2": 1.78, "work_function_eV": [3.68, 3.5], "mean_tensile_surface_stress_averaged_over_directions_N_per_m": 1.4, "outer_atoms_move_out_from_slab_middle_A": [{"Zr": -0.18, "Sb": 0.14}, {"Zr": -0.21, "Pt": -0.07}]}, "structure": {"cell": {"a": 7.847, "c": 3.715}, "sites": [["Zr", "3f", 0.4059, 0, 0], ["Zr", "3g", 0.7498, 0, 0.5], ["Pt", "1a", 0, 0, 0], ["Sb", "2d", "1/3", "2/3", 0.5]], "relaxed_in": "r²SCAN", "starting_structure": "a calculated one from the Materials Project", "slab": {"atoms": 27, "thickness_A": 11.1, "surface_cell": {"a": 7.85, "b": 7.85, "gamma": 120.0}}}, "ground_state": {"method": "r²SCAN", "program": "dft", "energy_above_hull_meV_per_atom": 0, "magnetic_order": "none"}, "run_times": {"this_property": ["The learned potential PET-OMat, first guess at the structure, which DFT may not use (9 atoms): 8 s on 4 vCPUs (AMD EPYC).", "The learned potential PET-OMat, screening and relaxations of candidate slabs, 3 runs (at most 112 atoms): from 30 s (1 face) to 3.1 min (9 faces) on 16 vCPUs (AMD EPYC), summing to 4.3 min.", "r²SCAN relaxation in a fixed cell, 3 runs (cell with vacuum, 6 steps): from 32 s (27 atoms, 25 k-points) to 54 s (18 atoms, 50 k-points) on 16 vCPUs (AMD EPYC), summing to 2.3 min.", "r²SCAN single point, 3 runs (cell with vacuum): from 26 s (27 atoms, 49 k-points) to 38 s (18 atoms, 105 k-points) on 16 vCPUs (AMD EPYC), summing to 98 s.", "r²SCAN single point, 3 runs (9 atoms): from 40 s (882 k-points) to 2.3 min (1,050 k-points) on 4 vCPUs (AMD EPYC), summing to 5.1 min.", "Together these used 2.5 vCPU-hours.", "These runs were for 3 cuts of its faces together."]}}